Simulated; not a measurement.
{"formula": "IrSb3", "space_group": "Im-3", "property": "sound speeds, the Debye temperature, and rough estimates of the thermal conductivity", "method": {"name": "Christoffel's equation for sound, starting from the crystal as relaxed in BLYP", "program": "dft", "run_in": "BLYP", "by_quantity": ["Debye temperature, longitudinal speed of sound, transverse speed of sound: BLYP, from the elastic constants"], "in_general": "The elastic constants, from strained cells in the ground state's own method, give the speeds and the Debye temperature. Cahill's model gives the conductivity of a glass, and Slack's formula a rough one for the crystal, with no scattering calculated and the anharmonicity guessed from Poisson's ratio. In our test on 51 measured crystals, with r²SCAN's elastic constants, Slack's was typically off by a factor of 2.6, either way. The ground state's own program gives the stresses. Our own scripts fit the elastic constants to them, and apply the published formulas."}, "structure": {"cell": {"a": 9.585}, "sites": [["Ir", "8c", 0.25, 0.25, 0.25], ["Sb", "24g", 0, 0.1533, 0.3394]], "relaxed_in": "BLYP", "starting_structure": "a measured one from the Crystallography Open Database"}, "values": {"longitudinal_sound_speed_of_a_polycrystal_in_km/s": 4.23, "shear_sound_speed_of_a_polycrystal_in_km/s": 2.52, "Debye_mean_of_the_sound_speeds_in_km/s": 2.79, "highest_sound_speed_in_any_direction_in_km/s": 4.41, "lowest_sound_speed_in_any_direction_in_km/s": 2.39, "acoustic_impedance_of_a_polycrystal_in_MRayl": 35.6, "Debye_temperature_from_the_elastic_constants_in_K": 275, "least_lattice_thermal_conductivity_at_300_K_by_Cahill's_model_in_W/(m_K)": 0.54, "lattice_thermal_conductivity_at_300_K_by_Slack's_formula_in_W/(m_K)": null}, "notes_on_the_results": {"notes": ["Sound, from the elastic constants by the DFT code's BLYP: in a polycrystal 4.23 km/s lengthwise and 2.52 in shear, from a bulk modulus of 79.6 GPa, a shear modulus of 53.4 GPa and a density of 8.41 g/cm³. Its acoustic impedance is 35.6 MRayl.", "The three waves' speeds in km/s are 4.41, 2.39 and 2.39 along a. Over all directions they range from 2.39 to 4.41.", "Debye temperature: 275 K, from a mean speed of 2.79 km/s, which is over the single crystal's directions and weights the slowest waves most.", "Cahill's model gives 0.54 W/(m K) at 300 K for the conductivity that its lattice would have as a glass, which is roughly the least that it could have.", "In BLYP it is a metal, whose electrons carry and scatter heat, so Slack's estimate is left out."]}, "run_times": {"this_calculation": ["BLYP relaxation in a fixed cell for the elastic constants, 2 runs (16 atoms, 8×8×8 k-mesh, 5 steps): 1.9 min each on 16 vCPUs (AMD EPYC)."]}}